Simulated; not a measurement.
{"formula": "C14H12N2O8", "space_group": "P-1", "property": "relaxed structure and formation energy", "method": {"name": "r²SCAN+rVV10", "program": "dft", "known_error": "On molecular and organic crystals with hydrogen in our tests, none with a Hubbard U, it put 14 formation energies 0.1 eV per atom below their measured enthalpies, and made volumes 5% too small, on average. Its competing phases and elements may have used any of our builds. Put on one zero, their energies agreed within 0.13 meV per atom in nine of ten, but about one magnetic run in fifty ended in another state."}, "notes": ["The hull is built from a list of measured and predicted phases of these elements, in the same method. Most of those were relaxed by a learned potential and then loosely by DFT, which in a few left the potential's cell as it was.", "The formation energy leaves out zero-point energy, which matters with so much hydrogen, and in our tests those of compounds rich in N–H bonds lay 0.06 to 0.19 eV per atom below their measured enthalpies.", "The cohesive energy is relative to free atoms, and not to free molecules.", "An organic compound can lie far above the hull and still keep, since its bonds change only over high barriers.", "The groups are judged by their atoms' distances, and leave out bonds to metals.", "A label such as C1 counts that element's sites, in the structure's order.", "The formation energy is relative to graphite, H₂ molecules, O₂ molecules and N₂ molecules.", "Our list of phases has no other structure of this formula, so none was compared.", "In a crystal of molecules, the gap in r²SCAN+rVV10 was typically 35 to 45% narrower than by G₀W₀ in our tests."], "structure": {"cell": {"a": 3.587, "b": 9.712, "c": 10.355, "alpha": 116.48, "beta": 97.77, "gamma": 95.42}, "sites": [["C", "2i", 0.0453, 0.2106, 0.4924], ["C", "2i", 0.0327, 0.1876, 0.2567], ["C", "2i", 0.272, 0.3565, 0.5566], ["C", "2i", 0.2542, 0.3336, 0.3153], ["C", "2i", 0.3221, 0.7597, 0.1827], ["C", "2i", 0.3808, 0.4215, 0.4678], ["C", "2i", 0.4573, 0.7516, 0.044], ["H", "2i", 0.0702, 0.8858, 0.8599], ["H", "2i", 0.0572, 0.8427, 0.4438], ["H", "2i", 0.1606, 0.5414, 0.932], ["H", "2i", 0.2458, 0.9799, 0.6974], ["H", "2i", 0.3262, 0.3754, 0.2397], ["H", "2i", 0.3549, 0.4162, 0.6752], ["O", "2i", 0.0976, 0.6438, 0.1658], ["O", "2i", 0.33, 0.6206, 0.9208], ["O", "2i", 0.3318, 0.1416, 0.9535], ["O", "2i", 0.4492, 0.8831, 0.2997], ["N", "2i", 0.0656, 0.8697, 0.6542]], "relaxed_in": "r²SCAN+rVV10", "before_relaxation": {"source": "a measured one from the Crystallography Open Database", "space_group": "P-1", "cell": {"a": 3.695, "b": 9.858, "c": 10.425, "alpha": 116.08, "beta": 97.21, "gamma": 97.49}, "sites": [["C", "2i", 0.0371, 0.2126, 0.4937], ["C", "2i", 0.042, 0.1864, 0.2596], ["C", "2i", 0.2622, 0.3582, 0.5563], ["C", "2i", 0.2628, 0.3315, 0.3171], ["C", "2i", 0.3252, 0.7593, 0.1814], ["C", "2i", 0.3799, 0.4213, 0.4683], ["C", "2i", 0.4575, 0.753, 0.0437], ["H", "2i", 0.0326, 0.8732, 0.841], ["H", "2i", 0.0431, 0.8287, 0.4474], ["H", "2i", 0.175, 0.551, 0.934], ["H", "2i", 0.254, 0.976, 0.693], ["H", "2i", 0.3345, 0.3701, 0.2552], ["H", "2i", 0.3355, 0.4144, 0.6573], ["O", "2i", 0.1039, 0.6426, 0.1637], ["O", "2i", 0.3258, 0.6241, 0.9216], ["O", "2i", 0.3336, 0.14, 0.953], ["O", "2i", 0.453, 0.8814, 0.2972], ["N", "2i", 0.0661, 0.8695, 0.6519]]}}, "values": {"formation_energy_eV_per_atom": -0.487, "energy_above_hull_meV_per_atom": 195, "cohesive_energy_eV_per_atom": 5.16, "band_gap_eV": 2.2, "gap_is_direct": true, "least_direct_gap_eV": 2.2, "density_g_per_cm3": 1.77, "volume_Å3_per_atom": 8.75, "magnetic_order": "none", "covalent_groups_of_non_metals_per_formula_unit": {"C10H10N2": 1, "C2HO4": 2}, "dimensions_of_bonding": 0, "is_polar": false, "nearest_neighbours_Å": {"H–O": 0.99, "H–N": 1.06, "C–H": 1.08, "C–O": 1.21, "C–C": 1.38}, "neighbours": {"C1 and C2": "1 H at 1.08 Å, 1 N at 1.34 Å and 1 C at 1.38 Å (N–C–C 120°)", "C3 and C4": "1 H at 1.08 Å and 2 C at 1.38 to 1.40 Å (C–C–C 120°)", "C5 and C7": "2 O at 1.21 to 1.32 Å (121 to 127° apart) and 1 C at 1.55 Å", "C6": "3 C (2 at 1.40 and 1 at 1.48 Å)", "H1, H2, H5 and H6": "1 C at 1.08 Å", "H3": "1 O at 0.99 Å, facing 1 O at 1.71 Å (O–H···O 142°)", "H4": "1 N at 1.06 Å, facing 1 O at 1.63 Å (N–H···O 158°)", "O1, O3 and O4": "1 C at 1.21 to 1.25 Å", "O2": "1 H at 0.99 Å and 1 C at 1.32 Å", "N": "1 H at 1.06 Å and 2 C at 1.34 Å (C–N–C 122°)"}, "lowest_mixture_of_other_formulas": [{"formula": "NH4HCO3", "space_group": "Pccn", "share_of_atoms": 0.556, "formation_energy_eV_per_atom": -0.965, "structure_is_from": "the Materials Project"}, {"formula": "C", "share_of_atoms": 0.319}, {"formula": "H2O", "space_group": "R-3", "share_of_atoms": 0.083, "formation_energy_eV_per_atom": -1.067, "structure_is_from": "the Materials Project"}, {"formula": "CO2", "space_group": "Pa-3", "share_of_atoms": 0.042, "formation_energy_eV_per_atom": -1.384, "structure_is_from": "the Materials Project"}], "energy_above_that_mixture_meV_per_atom": 195}, "measured": ["Measured at 150 K: a = 3.695 Å, b = 9.858 Å, c = 10.425 Å, α = 116.08°, β = 97.21° and γ = 97.49° (Acta Crystallographica C, 2011; COD 2018228). The relaxed volume is 4.8% smaller. In the measured cell, the relaxed fractional coordinates put every atom but H within 0.05 Å of its measured place, and every H within 0.21 Å. A measured place of H is often rough, above all where it was found with X-rays, which hardly see H and put it too near the atom that it is bonded to.", "Measured: volume 9.19 Å³/atom (150 K, diffraction).", "Measured: volume 9.26 Å³/atom (180 K, diffraction)."], "notes_on_the_results": {"notes": ["DFT reaches this structure both by itself and after a learned potential has taken the relaxation's first steps. No distortion of lower symmetry was looked for, except any that an order of spins or orbitals brings, so the crystal may be unstable against one.", "The strongest bonds, judged by their lengths, form separate C₁₀H₁₀N₂ and C₂HO₄ groups, and the shortest contact between those is H–O at 1.63 Å. Between atoms other than H it is O–O at 2.57 Å.", "No moments survive from a start with parallel spins.", "The band gap is direct, at the zone-boundary point k = (0.5, 0, −0.5). Here k is in the reciprocal axes of the conventional cell."]}, "run_times": {"relaxation_and_ground_state": ["The learned potential PET-MAD, first guess at the structure, which DFT may not use (36 atoms): 20 s on 4 vCPUs (Intel Xeon).", "r²SCAN+rVV10 single point, 2 runs (36 atoms, 36 k-points, spin-polarised): 9 to 10 s each on 16 vCPUs (AMD EPYC).", "r²SCAN+rVV10 relaxation, 5 runs (36 atoms): from 9 s (40 k-points, 2 steps) to 21 s (36 k-points, 14 steps) on 16 vCPUs (AMD EPYC), summing to 70 s.", "r²SCAN+rVV10 single point with band energies, 2 runs (36 atoms, 40 k-points): 6 s (bands at 7 k-points) and 12 s (bands at 101 k-points) on 16 vCPUs (AMD EPYC).", "Together these used 30 vCPU-minutes."]}}